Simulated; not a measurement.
{"formula": "Nb12InSb3", "space_group": "Pmmm", "property": "orbital make-up of the electronic states", "method": {"name": "r²SCAN, with Löwdin's projections of the states", "program": "our DFT code", "known_error": "In our tests on 61 crystals, our DFT code and VASP agreed within 0.05 eV on a centre and 1 point on a share nine times in ten, but another choice of orbitals often changes a share by 10 to 60% of itself, and typically moves a centre by 0.1 eV, or by 0.3 for an early metal's d and 0.7 for a metal's p."}, "notes": ["Our DFT code projects the states on free atoms' orbitals, made orthogonal by Löwdin's method, and our own script averages over energy, so counts and shares are approximate.", "A shell's centre is the mean energy of the middle 80% of its filled states, over all its element's atoms, and its marks are the means around their 10% and 90% points. Its count includes its share of the bonds, so a formally empty shell has one too.", "Energies are from the Fermi level, and states are counted down to −17 eV. A shell may have gaps between its marks, so its centre is a mean and needn't be a level. Weight in a distant band can pull a mark far out, and the centre too.", "Densities of states are of both spins, and are converged to about 5%, except beside narrow peaks and in dips. Those at the Fermi level are averaged over about 0.1 eV, so beside a steep edge they take in its tail.", "The rest of the states lies in shells that aren't named, such as most elements' outer s, or in no orbital, as between the atoms. Most metals' empty p shells aren't projected on, so their neighbours' counts and shares take in part of that weight.", "These states are calculated without spin–orbit coupling, which would split In 5p and Sb 5p."], "values": {"filled_shells": {"Nb 4d": {"electrons_per_atom": 4.3, "centre_eV": -1.77, "lower_mark_eV": -4.4, "upper_mark_eV": -0.3}, "In 5s": {"electrons_per_atom": 1.0, "centre_eV": -6.42, "lower_mark_eV": -7.0, "upper_mark_eV": -3.6}, "In 5p": {"electrons_per_atom": 2.4, "centre_eV": -2.33, "lower_mark_eV": -4.3, "upper_mark_eV": -0.5}, "Sb 5s": {"electrons_per_atom": 1.3, "centre_eV": -10.55, "lower_mark_eV": -10.9, "upper_mark_eV": -8.0}, "Sb 5p": {"electrons_per_atom": 3.3, "centre_eV": -4.13, "lower_mark_eV": -5.3, "upper_mark_eV": -1.6}}, "states_at_the_fermi_level_per_eV_per_atom": 1.06, "mean_states_per_eV_per_atom_in_ranges_from_the_fermi_level": {"−1.5 to 0 eV": 1.08, "−0.3 to 0 eV": 1.44, "0 to 0.3 eV": 0.49, "0 to 1.5 eV": 0.46}, "shares_at_the_fermi_level_percent": {"Nb 4d": 86, "In 5p": 3, "Sb 5p": 2, "the rest": 8}, "states_at_the_fermi_level_per_eV_per_atom_of_its_element": {"Nb 4d": 1.21, "In 5s": 0.032, "In 5p": 0.44, "Sb 5s": 0.022, "Sb 5p": 0.14}}, "structure": {"cell": {"a": 5.293, "b": 5.29, "c": 10.573}, "sites": [["Nb", "2i", 0.2479, 0, 0], ["Nb", "2j", 0.2484, 0, 0.5], ["Nb", "2r", 0, 0.5, 0.1256], ["Nb", "2r", 0, 0.5, 0.374], ["Nb", "4v", 0.5, 0.2467, 0.2519], ["In", "1f", 0.5, 0.5, 0], ["Sb", "1h", 0.5, 0.5, 0.5], ["Sb", "2q", 0, 0, 0.2495]], "relaxed_in": "r²SCAN", "starting_structure": "a calculated one, made by putting other elements into a structure from the Materials Project or the Crystallography Open Database and relaxing it with the learned potential PET-OMat"}, "ground_state": {"method": "r²SCAN", "program": "our DFT code", "energy_above_hull_meV_per_atom": 14, "magnetic_order": "none"}, "notes_on_the_results": {"notes": ["Within 1.5 eV of the Fermi level the density of states, per eV and atom and averaged over about 0.1 eV, is highest (1.45) at −0.15 eV. It stays above half of that from −0.93 to +0.08 eV. Within 1.5 eV of the Fermi level it is lowest (0.28) at +0.30 eV."]}, "run_times": {"this_property": ["Our DFT code, r²SCAN single point with density of states (16 atoms, 196 k-points, 1,183-point k-mesh for the density of states): 77 s on 16 vCPUs (Intel Xeon)."]}}